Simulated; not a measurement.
{"formula": "PtAg2Zn6", "space_group": "C2/c", "property": "electric field gradients and quadrupole couplings", "method": {"name": "r²SCAN", "program": "dft", "known_error": "These runs use's own PAW data, which differ from the ground state's."}, "notes": ["The gradients are for atoms at rest. Vzz is the tensor's principal value of largest size. A coupling is the size of eQVzz/h, for the isotope's tabulated quadrupole moment Q (Stone, IAEA, INDC(NDS)-0833, 2021). A site's number counts its element's sites in the structure's order.", "Spin–orbit coupling is left out, which can move the gradients at and beside Pt. In our tests it moved some heavy elements' by next to nothing, and Bi's in Bi₂Se₃ by over half.", "We haven't compared a gradient at Pt with measurement, so the known error doesn't cover it."], "caution": "Some of these results are doubtful; see the notes after them.", "values": {"sites": {"Pt": {"Vzz_1e21_V_per_m2": -8.77, "asymmetry": 0.28, "Vzz_axis": "at 61° to its shortest bond (to Zn)"}, "Ag": {"Vzz_1e21_V_per_m2": -3.13, "asymmetry": 0.35}, "Zn1": {"Vzz_1e21_V_per_m2": -4.64, "asymmetry": 0.1, "isotope": "67Zn", "quadrupole_coupling_size_MHz": 13.7, "highest_NQR_line_MHz": 4.1}, "Zn2": {"Vzz_1e21_V_per_m2": 2.64, "asymmetry": 0.48, "isotope": "67Zn", "quadrupole_coupling_size_MHz": 7.78, "highest_NQR_line_MHz": 2.24}, "Zn3": {"Vzz_1e21_V_per_m2": -2.92, "asymmetry": 0.19, "isotope": "67Zn", "quadrupole_coupling_size_MHz": 8.62, "highest_NQR_line_MHz": 2.57}}}, "structure": {"cell": {"a": 12.715, "b": 9.13, "c": 4.657, "beta": 97.92}, "sites": [["Pt", "4e", 0, 0.1365, 0.25], ["Ag", "8f", 0.1723, 0.3796, 0.0737], ["Zn", "8f", 0.0544, 0.3749, 0.5269], ["Zn", "8f", 0.1041, 0.118, 0.8034], ["Zn", "8f", 0.2123, 0.1294, 0.3699]], "relaxed_in": "r²SCAN", "starting_structure": "a calculated one from the Alexandria database"}, "ground_state": {"method": "r²SCAN", "program": "dft", "energy_above_hull_meV_per_atom": 68, "magnetic_order": "none"}, "notes_on_the_results": {"notes": ["At Pt, a coarser mesh of k-points changes the gradient by 10%.", "By Löwdin's projections in the DFT code, Pt's d orbitals hold 9.38 electrons, and dxy + dx²−y² − (dxz + dyz)/2 − dz² is +0.01, with z along the axis of Vzz. These counts move charge from anions to cations, so they compare only between sites with like neighbours, and to about 0.03 electron. A positive imbalance makes Vzz more positive, but uneven p orbitals, which aren't counted, often outweigh it.", "The gradient at Pt is what is left of large parts that cancel.", "At Ag, Zn1, Zn2 and Zn3, a coarser mesh of k-points may change the gradient by up to a quarter, or by 0.04 × 10²¹ V/m² where it is small."]}, "run_times": {"this_property": ["r²SCAN single point with electric field gradients (18 atoms, 704 k-points): 60 s on 16 vCPUs (Intel Xeon).", "r²SCAN single point with electric field gradients on a coarser k-mesh as a check (18 atoms, 384 k-points): 2.1 min on 4 vCPUs (Intel Xeon).", "r²SCAN single point (18 atoms, 384 k-points): 47 s on 16 vCPUs (Intel Xeon).", "Together these used 37 vCPU-minutes."]}}